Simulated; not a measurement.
{"formula": "NaCuH3", "space_group": "P-1", "property": "refractive index and optical absorption", "method": {"name": "r²SCAN by independent particles, moved to HSE06's gap, without excitons, local fields, phonons or spin–orbit coupling", "program": "dft", "known_error": "In our tests on 54 crystals with direct gaps over 1.2 eV, it missed the refractive index measured below the gap by 3% on average, while Abbe numbers were about a quarter too high, and absorption near the edge was often only half the measured."}, "notes": ["The onsets share the error of HSE06's gap. In our tests on 80 compounds of Cu or Ag, HSE06 missed the measured gap by 0.35 eV on average, and was usually too narrow.", "Coordinates of k are in the reciprocal axes of the conventional cell.", "The remaining notes are on the crystal's structure and ground state.", "The gap in r²SCAN is typically 20 to 30% too narrow, by our tests."], "caution": "Some of these results are doubtful; see the notes after them.", "values": {"refractive_index_at_long_wavelengths": 1.92, "electronic_permittivity": 3.69, "refractive_index_at_589_nm": 2.09, "refractive_index_at_589_nm_by_polarisation": {"at 39° from b": 1.86, "at 47° from c": 1.92, "at 7° from a": 2.45}, "birefringence_at_long_wavelengths": 0.388, "birefringence_at_589_nm": 0.591, "abbe_number": null, "onset_of_direct_absorption_at_1_per_μm_eV": 2.81, "onset_above_band_gap_eV": 0.32, "onset_of_direct_absorption_at_10_per_μm_eV": 2.99, "direct_absorption_at_589_nm_per_μm": 0, "efficiency_of_an_ideal_solar_cell_0.5_μm_thick_by_direct_absorption_percent": 6.1}, "structure": {"cell": {"a": 4.574, "b": 5.525, "c": 5.565, "alpha": 81.69, "beta": 76.91, "gamma": 77.38}, "sites": [["Na", "1a", 0, 0, 0], ["Na", "1h", 0.5, 0.5, 0.5], ["Cu", "2i", 0.2511, 0.0196, 0.4762], ["H", "2i", 0.0416, 0.4794, 0.0527], ["H", "2i", 0.0834, 0.8102, 0.3886], ["H", "2i", 0.4638, 0.8634, 0.7]], "relaxed_in": "r²SCAN", "starting_structure": "a calculated one from the Alexandria database"}, "ground_state": {"method": "r²SCAN", "program": "dft", "energy_above_hull_meV_per_atom": 49, "magnetic_order": "none"}, "notes_on_the_results": {"notes": ["Every transition is moved up by 0.84 eV, which makes the least direct gap 2.78 eV, as in HSE06. The band gap in HSE06 is 2.49 eV, and without phonons nothing is absorbed between the two.", "The transition across r²SCAN's least direct gap, at a point near k = (0.49, 0.41, 0.24), is weak: its Kane energy 2|p|²/m is 0.40 eV, as a mean over polarisations. The first transition at that point whose mean Kane energy is 1 eV or more lies 0.21 eV higher.", "Some polarisation reaches 1 per μm at 2.78 eV, and at 3.08 eV all of them do, a spread of 0.30 eV. The first polarisation lies at 25° from c and the last at 7° from b, 85° apart.", "Up to 10 eV, the mean ε₂, smoothed by 0.1 eV, has peaks of 4.5 at 3.4 eV, 3.8 at 5.7 eV, 3.1 at 6.6 eV and 2.5 at 9.5 eV.", "The mean index rises by 0.2035 from 656 to 486 nm, for an Abbe number of 5.4, which doesn't count, since with phonons the crystal would absorb some of that light across its indirect gap.", "Sunlight (AM1.5G) offers 6.3 mA/cm² above the band gap of 2.49 eV, of which a film 500 nm thick on a mirror, with no reflection at its front, absorbs 3.0 by direct transitions. With only the radiative loss of a perfect absorber with that gap, a film's efficiency would be 6.1%."]}, "run_times": {"this_property": ["HSE06 single point with band energies (10 atoms, 80 k-points, bands at 7 k-points): 11 s on 16 vCPUs (Intel Xeon).", "r²SCAN single point with independent-particle optics (10 atoms, 144 k-points, 36-point k-mesh for the optics, 61 bands, k·p interpolation between the k-points): 22 s on 4 vCPUs (Intel Xeon).", "r²SCAN single point with independent-particle optics (10 atoms, 144 k-points, 1 k-point for the optics, 15 empty bands): 16 s on 4 vCPUs (Intel Xeon).", "Together these used 5.5 vCPU-minutes."]}}